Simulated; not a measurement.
{"material": "amorphous Ge₃₇Sb₅Se₅₈", "family": "infrared chalcogenide glasses", "design": {"base": "Se", "second": "Sb", "second_percent": 5, "third": "Ge", "third_percent": 37, "fourth": null, "fourth_percent": 0}, "nominal_atomic_percent": {"Ge": 37.0, "Sb": 5.0, "Se": 58.0}, "method": "A learned potential (a NEP) cooled 6 melts of about 100 atoms (starting temperature 1200 K) at 0.7 K/ps, under 0.3 GPa, and another, PET-MAD, annealed them. r²SCAN+rVV10 then relaxed each glass's atoms and volume at 0 K. The melts were cooled under a load, which was chosen to bring six trial glasses near their measured densities. So fast a quench leaves more disorder than a real glass has, and the composition may really crystallise or unmix. VASP then calculated the cells in r²SCAN+rVV10 at one k-point, without spin. A cell counts as relaxed if no force is over 0.15 eV/Å. A learned potential proposes how the ions follow a strain or a field, and directions in which it slides are pinned. That can leave one cell's modulus a fifth too high. The moduli are Voigt's averages, an upper bound. Neighbours are counted within 0.4 Å of the sum of their covalent radii but not across four-membered rings, and their means are over the atoms. The mean bond length averages each kind of bond's median. The formation energy is from the elements' crystals and molecules, whose runs had their own cutoff and k-meshes, with no correction. The electrons' responses are plain r²SCAN's. The spectrum is of independent electrons on a finer mesh, with the empty bands raised by HSE06's shift. Tauc's line is fitted where α is 100,000 to 400,000 per cm. The index is at 1550 nm, from that spectrum alone. The index leaves out the defects' absorption, below the Tauc gap or under 0.25 eV in r²SCAN. A nearly gapless cell's index can be a fifth from the others'.", "check_against_measurements": {"summary": "Against measurements on chalcogenide films and glasses, this method's mean error, and its root-mean-square error in a change, were: density 3% low and 4% (32 cases, and 1 with no value); Young's modulus 14% low and 20% (32 cases); index 7% high and 11% (18 cases); dielectric constant κ 4% high and 24% (8 cases, and 2 with no value); Tauc gap 22% low and 29% (27 cases). Over amorphous materials of all sorts, they were 1% high and 2% for 50 bond lengths, and 1% high and 13% for 53 coordination numbers. Between like materials the Tauc gap did no better than predicting no change. There were too few cases to judge dielectric constant κ. No formation energy or thermal conductivity was compared.", "properties": {"density": {"bar": "met", "least_change_taken_as_resolved": "10%"}, "Young's modulus": {"bar": "missed, with an error in a change of 20%, against a bar of 13% and 44% for predicting no change", "least_change_taken_as_resolved": "22%"}, "refractive index": {"bar": "missed, with an error in a change of 11%, against a bar of 3.5% and 22% for predicting no change", "least_change_taken_as_resolved": "13%"}, "mean bond length": {"bar": "missed, with an error in a change of 2.7% among films, against a bar of 2% and 22% for predicting no change", "least_change_taken_as_resolved": "4%"}, "mean coordination number": {"bar": "missed, with an error in a change of 13% (15% among films), against a bar of 10% and 69% for predicting no change", "least_change_taken_as_resolved": "17%"}}, "failed": {"Tauc gap, between like materials": "an error in a change of 29%, against a bar of 9% and 24% for predicting no change"}}, "remarks": ["Tauc's line is fitted to the cells' mean r²SCAN spectrum of independent electrons, raised by that much, where α is 100,000 to 400,000 cm⁻¹."], "density_g_per_cm3": {"mean": 4.618, "standard_error": 0.024, "cells": 6}, "youngs_modulus_gpa": {"mean": 23.71, "standard_error": 1.34, "cells": 6}, "refractive_index": {"mean": 2.961, "standard_error": 0.021, "cells": 4}, "static_dielectric_constant": {"mean": 14.909, "standard_error": 0.532, "cells": 4}, "tauc_gap_ev": {"mean": 1.288, "standard_error": 0.044, "cells": 4}, "mean_coordination": {"mean": 2.767, "standard_error": 0.008, "cells": 6}, "mean_bond_length_angstrom": {"mean": 2.447, "standard_error": 0.003, "cells": 6}, "formation_energy_ev_per_atom": {"mean": -0.171, "standard_error": 0.002, "cells": 6}, "reuss_lower_bound_on_youngs_modulus_gpa": 21.903, "neighbours": {"Ge": {"Ge": {"number": 0.405, "median_distance_angstrom": 2.54}, "Sb": {"number": 0.045, "median_distance_angstrom": 2.732}, "Se": {"number": 3.131, "median_distance_angstrom": 2.416}}, "Sb": {"Ge": {"number": 0.333, "median_distance_angstrom": 2.732}, "Sb": {"number": 0.133, "median_distance_angstrom": 2.937}, "Se": {"number": 2.6, "median_distance_angstrom": 2.626}}, "Se": {"Ge": {"number": 1.997, "median_distance_angstrom": 2.416}, "Sb": {"number": 0.224, "median_distance_angstrom": 2.626}}}, "spectrum": {"note": "Near and below the gap it includes the defect states that so fast a quench leaves.", "photon_energy_ev": [0.3, 0.8, 1.3, 1.8, 2.3, 2.8, 3.3, 3.8, 4.3], "epsilon_2": [0.0, 0.002, 0.324, 1.899, 4.378, 6.605, 7.976, 8.976, 10.04]}, "notes_on_the_results": {"remarks": ["HSE06's highest filled and lowest empty levels at Γ, which may be a defect's, lie 1.50, 1.16, 1.49, 1.00 eV apart in the cells. It puts the six levels on each side of the gap 0.44 eV further apart, on average, than r²SCAN does.", "The cells' own indices are 2.966, 2.998, 2.902, 2.978, and those cells' mean density is 4.624 g/cm³."]}, "run_times": ["melt and quench on a learned NEP in LAMMPS, and an anneal on PET-MAD-S 1.6, 6 runs (99 to 101 atoms): 696 to 2,013 s each on 4 vCPUs (AMD EPYC, Intel Xeon).", "r²SCAN+rVV10 relaxation in VASP, 6 runs (99 to 101 atoms): 324 to 1,508 s each on 16 vCPUs (AMD EPYC, Intel Xeon).", "r²SCAN response to a field in VASP, 4 runs (99 to 101 atoms): 1,054 to 2,129 s each on 16 vCPUs (AMD EPYC, Intel Xeon).", "r²SCAN+rVV10 force constants in VASP, 4 runs (99 to 101 atoms): 508 to 758 s each on 16 vCPUs (AMD EPYC).", "r²SCAN+rVV10 elastic constants in VASP, 6 runs (99 to 101 atoms): 630 to 1,256 s each on 16 vCPUs (AMD EPYC, Intel Xeon).", "HSE06 levels in VASP, 4 runs (99 to 101 atoms): 144 to 219 s each on 16 vCPUs (AMD EPYC, Intel Xeon).", "r²SCAN optical spectrum in VASP, 4 runs (99 to 101 atoms): 339 to 449 s each on 16 vCPUs (AMD EPYC, Intel Xeon)."]}